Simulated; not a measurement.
{"material": "amorphous Zn₄₀Ga₂₄Si₂₁Sn₁₅ oxide", "family": "amorphous oxide semiconductors", "design": {"base": "Zn", "second": "Ga", "second_percent": 24, "third": "Sn", "third_percent": 15, "fourth": "Si", "fourth_percent": 21}, "nominal_atomic_percent": {"Ga": 9.68, "O": 59.68, "Si": 8.47, "Sn": 6.05, "Zn": 16.13}, "method": "One cell of this glass, which learned potentials quenched from the melt and DFT then relaxed. One cell's values scatter about the glass's. Springs kept the hot anions from pairing. So fast a quench leaves more disorder than a real glass has, and the composition may really crystallise or unmix. VASP then calculated the cells in r²SCAN+rVV10 at one k-point, without spin. A cell counts as relaxed if no force is over 0.15 eV/Å. A learned potential proposes how the ions follow a strain or a field, and directions in which it slides are pinned. That can leave one cell's modulus a fifth too high. The moduli are Voigt's averages, an upper bound. Neighbours are counted within 1.32 times the cation's usual distance to its three nearest anions, and their means are over the cations. The mean bond length averages each kind of bond's median. The formation energy is from the elements' crystals and molecules, whose runs had their own cutoff and k-meshes, with no correction. The electrons' responses are plain r²SCAN's. The spectrum is of independent electrons on a finer mesh, with the empty bands raised by HSE06's shift. Tauc's line is fitted where α is 30,000 to 200,000 per cm, and no gap is given where it ends well below the cells' lowest transitions. The index is at 633 nm, from ε∞ in a finite field, with that spectrum's dispersion.", "check_against_measurements": {"summary": "Against measurements on dense films and bulk glasses of oxides and oxynitrides, this method's mean error, and its root-mean-square error in a change, were: density 1% low and 5% (45 cases); Young's modulus 18% low and 21% (29 cases); index 1% high and 3% (34 cases); dielectric constant κ 3% low and 37% (76 cases); Tauc gap 13% low and 23% (31 cases, and 1 with no value). Over amorphous materials of all sorts, they were 1% high and 2% for 50 bond lengths, and 1% high and 13% for 53 coordination numbers. No formation energy or thermal conductivity was compared.", "properties": {"density": {"bar": "met", "least_change_taken_as_resolved": "12%"}, "Young's modulus": {"bar": "missed, with an error in a change of 21% (23% among films), against a bar of 11% and 64% for predicting no change", "least_change_taken_as_resolved": "26%"}, "refractive index": {"bar": "missed, with an error in a change of 4.1% among films, against a bar of 3.5% and 19% for predicting no change", "least_change_taken_as_resolved": "7%"}, "dielectric constant κ": {"bar": "missed, with an error in a change of 37% (45% among films), against a bar of 15% and 90% for predicting no change", "least_change_taken_as_resolved": "57%"}, "mean bond length": {"bar": "missed, with an error in a change of 2.7% among films, against a bar of 2% and 22% for predicting no change", "least_change_taken_as_resolved": "4%"}, "mean coordination number": {"bar": "missed, with an error in a change of 13% (15% among films), against a bar of 10% and 69% for predicting no change", "least_change_taken_as_resolved": "17%"}}}, "atoms_in_the_cell": {"Ga": 10, "O": 61, "Si": 8, "Sn": 7, "Zn": 16}, "density_g_per_cm3": 5.068, "youngs_modulus_gpa": 93.354, "mean_coordination": 4.488, "mean_bond_length_angstrom": 1.919, "formation_energy_ev_per_atom": -2.032, "bulk_modulus_gpa": 79.748, "shear_modulus_gpa": 35.771, "failures": [], "structure_from_the_learned_potential": {"cubic_cell_side_angstrom": 10.743, "positions_angstrom": {"Ga": [[8.697, 1.645, 3.466], [4.826, 4.118, 2.659], [1.462, 1.983, 6.741], [3.201, 9.733, 3.517], [8.122, 7.853, 5.9], [3.174, 7.893, 10.492], [0.196, 7.722, 4.956], [7.026, 8.386, 9.077], [7.089, 0.179, 6.128], [1.563, 9.677, 7.5]], "O": [[5.135, 2.862, 3.888], [7.421, 10.108, 9.711], [1.411, 8.013, 0.29], [5.853, 0.988, 7.177], [4.432, 10.517, 4.642], [7.14, 1.105, 4.488], [0.472, 2.669, 8.272], [9.673, 0.986, 9.872], [8.95, 2.717, 1.972], [3.27, 7.607, 8.692], [8.499, 0.113, 2.315], [4.132, 6.412, 0.339], [8.607, 3.07, 4.891], [6.918, 7.316, 10.655], [7.034, 7.76, 2.773], [0.163, 5.649, 8.553], [1.212, 2.056, 10.677], [5.811, 3.982, 9.403], [4.255, 7.599, 6.184], [6.76, 6.666, 5.188], [1.038, 7.087, 3.458], [10.166, 8.874, 9.482], [5.998, 4.183, 6.348], [8.297, 5.399, 3.531], [2.701, 4.245, 9.976], [8.282, 7.922, 7.736], [9.712, 6.459, 5.81], [0.118, 4.433, 3.813], [3.264, 5.229, 4.895], [5.678, 0.066, 1.831], [8.742, 0.093, 6.825], [2.982, 4.576, 2.53], [2.494, 1.96, 5.136], [6.964, 9.258, 5.276], [0.245, 10.21, 1.031], [3.362, 4.978, 7.651], [1.707, 10.064, 9.407], [5.632, 5.72, 2.955], [4.429, 9.0, 0.477], [9.785, 3.635, 10.046], [5.559, 8.993, 8.191], [1.444, 9.831, 3.879], [9.424, 8.79, 4.722], [0.685, 0.316, 6.77], [7.008, 1.997, 10.467], [0.921, 3.836, 6.131], [0.758, 8.214, 6.709], [10.383, 1.085, 4.008], [8.88, 4.224, 7.486], [5.663, 6.234, 8.092], [4.061, 8.091, 3.238], [5.038, 3.347, 1.038], [9.182, 6.348, 1.168], [4.337, 0.713, 10.3], [3.343, 9.762, 7.159], [3.028, 10.732, 1.879], [8.444, 5.738, 9.396], [7.283, 4.668, 0.705], [1.655, 2.401, 2.517], [0.533, 4.964, 1.2], [2.993, 1.791, 7.749]], "Si": [[9.619, 4.735, 8.859], [4.394, 10.589, 0.921], [10.614, 2.246, 9.713], [6.347, 3.399, 0.094], [4.181, 8.442, 7.613], [7.936, 6.079, 0.159], [0.62, 9.386, 10.446], [6.992, 6.336, 3.596]], "Sn": [[9.56, 4.527, 2.215], [2.003, 3.657, 4.275], [0.922, 0.511, 2.572], [4.311, 5.346, 9.379], [9.776, 4.463, 5.583], [4.673, 5.616, 6.296], [2.005, 3.665, 0.962]], "Zn": [[8.11, 0.582, 0.523], [5.451, 7.59, 1.521], [4.046, 0.858, 6.371], [6.975, 4.714, 7.917], [5.445, 1.023, 3.433], [2.669, 1.166, 9.476], [1.632, 4.387, 8.118], [0.472, 6.893, 1.601], [10.222, 7.443, 8.028], [7.977, 9.37, 3.291], [6.013, 0.703, 9.109], [2.914, 6.57, 3.55], [6.679, 2.997, 5.1], [10.103, 10.584, 5.467], [9.077, 10.389, 8.611], [5.257, 8.603, 4.781]]}}, "structure_relaxed_by_dft": {"cubic_cell_side_angstrom": 10.734, "positions_angstrom": {"Ga": [[8.694, 1.644, 3.476], [4.823, 4.103, 2.663], [1.429, 1.982, 6.74], [3.198, 9.711, 3.501], [8.124, 7.828, 5.896], [3.176, 7.907, 10.479], [0.213, 7.719, 4.944], [7.004, 8.366, 9.06], [7.063, 0.168, 6.126], [1.557, 9.659, 7.51]], "O": [[5.101, 2.841, 3.902], [7.404, 10.09, 9.71], [1.414, 8.011, 0.308], [5.825, 1.012, 7.153], [4.434, 10.495, 4.625], [7.13, 1.09, 4.477], [0.437, 2.677, 8.272], [9.662, 0.968, 9.877], [8.939, 2.714, 1.973], [3.265, 7.627, 8.673], [8.521, 0.104, 2.322], [4.122, 6.411, 0.34], [8.589, 3.05, 4.911], [6.897, 7.305, 10.652], [7.036, 7.752, 2.785], [0.181, 5.633, 8.55], [1.208, 2.058, 10.673], [5.804, 3.982, 9.389], [4.247, 7.605, 6.168], [6.741, 6.641, 5.193], [1.047, 7.069, 3.446], [10.164, 8.857, 9.481], [5.983, 4.174, 6.352], [8.3, 5.385, 3.538], [2.717, 4.229, 9.963], [8.284, 7.927, 7.733], [9.702, 6.451, 5.799], [0.118, 4.42, 3.806], [3.271, 5.215, 4.886], [5.703, 0.077, 1.809], [8.72, 0.099, 6.824], [2.982, 4.588, 2.52], [2.497, 1.939, 5.134], [6.964, 9.236, 5.269], [0.25, 10.212, 1.038], [3.364, 5.01, 7.639], [1.718, 10.055, 9.412], [5.631, 5.707, 2.946], [4.441, 9.008, 0.464], [9.758, 3.63, 10.059], [5.556, 9.012, 8.158], [1.433, 9.807, 3.879], [9.424, 8.783, 4.719], [0.662, 0.309, 6.79], [7.008, 1.992, 10.446], [0.911, 3.821, 6.117], [0.77, 8.191, 6.704], [10.394, 1.107, 4.029], [8.873, 4.226, 7.481], [5.68, 6.247, 8.093], [4.066, 8.07, 3.206], [5.026, 3.327, 1.037], [9.171, 6.349, 1.183], [4.338, 0.735, 10.283], [3.335, 9.785, 7.132], [3.04, 0.002, 1.876], [8.454, 5.746, 9.397], [7.272, 4.659, 0.702], [1.656, 2.402, 2.522], [0.538, 4.955, 1.184], [2.976, 1.845, 7.745]], "Si": [[9.62, 4.725, 8.858], [4.403, 10.595, 0.91], [10.589, 2.24, 9.72], [6.336, 3.388, 0.088], [4.17, 8.464, 7.588], [7.927, 6.075, 0.166], [0.622, 9.381, 10.448], [6.989, 6.321, 3.597]], "Sn": [[9.559, 4.522, 2.206], [2.011, 3.648, 4.274], [0.915, 0.514, 2.585], [4.313, 5.354, 9.369], [9.758, 4.459, 5.568], [4.683, 5.627, 6.283], [2.015, 3.663, 0.959]], "Zn": [[8.083, 0.568, 0.535], [5.451, 7.594, 1.522], [4.015, 0.912, 6.332], [6.981, 4.708, 7.911], [5.443, 1.011, 3.42], [2.67, 1.184, 9.462], [1.655, 4.366, 8.111], [0.464, 6.886, 1.595], [10.22, 7.424, 8.029], [7.976, 9.367, 3.315], [6.001, 0.696, 9.084], [2.925, 6.538, 3.502], [6.65, 2.959, 5.128], [10.087, 10.569, 5.471], [9.063, 10.37, 8.607], [5.259, 8.591, 4.759]]}}, "run_times": ["melt and quench on the learned potential PET-MAD-S 1.6 (with VASP's single points, to correct its pressure), 6 runs (99 to 104 atoms): 1,941 to 6,578 s each on 16 vCPUs (AMD EPYC, Intel Xeon).", "r²SCAN+rVV10 relaxation in VASP, 6 runs (99 to 104 atoms): 652 to 3,435 s each on 16 vCPUs (AMD EPYC, Intel Xeon).", "r²SCAN response to a field in VASP, 4 runs (99 to 104 atoms): 2,505 to 5,869 s each on 16 vCPUs (AMD EPYC).", "r²SCAN+rVV10 force constants in VASP, 4 runs (99 to 104 atoms): 1,254 to 2,791 s each on 16 vCPUs (AMD EPYC, Intel Xeon).", "r²SCAN+rVV10 elastic constants in VASP, 6 runs (99 to 104 atoms): 3,111 to 3,688 s each on 16 vCPUs (AMD EPYC, Intel Xeon).", "HSE06 levels in VASP, 4 runs (99 to 104 atoms): 210 to 295 s each on 16 vCPUs (AMD EPYC, Intel Xeon).", "r²SCAN optical spectrum in VASP, 4 runs (99 to 104 atoms): 1,193 to 2,222 s each on 16 vCPUs (Intel Xeon)."]}